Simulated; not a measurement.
{"formula": "MgIn2Ga3", "space_group": "C2/c", "property": "orbital make-up of the electronic states", "method": {"name": "r²SCAN, with Löwdin's projections of the states", "program": "our DFT code", "known_error": "In our tests on 61 crystals, our DFT code and VASP agreed within 0.05 eV on a centre and 1 point on a share nine times in ten, but another choice of orbitals often changes a share by 10 to 60% of itself, and typically moves a centre by 0.1 eV, or by 0.3 for an early metal's d and 0.7 for a metal's p."}, "notes": ["Our DFT code projects the states on free atoms' orbitals, made orthogonal by Löwdin's method, and our own script averages over energy, so counts and shares are approximate.", "A shell's centre is the mean energy of the middle 80% of its filled states, over all its element's atoms, and its marks are the means around their 10% and 90% points. Its count includes its share of the bonds, so a formally empty shell has one too.", "Energies are from the Fermi level, and states are counted down to −17 eV. A shell may have gaps between its marks, so its centre is a mean and needn't be a level. Weight in a distant band can pull a mark far out, and the centre too.", "Densities of states are of both spins, and are converged to about 5%, except beside narrow peaks and in dips. Those at the Fermi level are averaged over about 0.1 eV, so beside a steep edge they take in its tail.", "The rest of the states lies in shells that aren't named, such as most elements' outer s, or in no orbital, as between the atoms. Most metals' empty p shells aren't projected on, so their neighbours' counts and shares take in part of that weight.", "These states are calculated without spin–orbit coupling, which would split In 5p."], "caution": "The crystal's structure or ground state is in some doubt; see the notes after the results.", "structure": {"cell": {"a": 5.877, "b": 8.87, "c": 9.885, "beta": 98.41}, "sites": [["Mg", "4e", 0, 0.1232, 0.25], ["In", "8f", 0.2455, 0.108, 0.5831], ["Ga", "4e", 0, 0.6356, 0.25], ["Ga", "8f", 0.2464, 0.3569, 0.1035]], "relaxed_in": "r²SCAN", "starting_structure": "a calculated one from the Alexandria database"}, "values": {"filled_shells": {"In 5s": {"electrons_per_atom": 1.2, "centre_eV": -5.07, "lower_mark_eV": -9.1, "upper_mark_eV": -1.2}, "In 5p": {"electrons_per_atom": 2.0, "centre_eV": -3.72, "lower_mark_eV": -8.4, "upper_mark_eV": -0.6}, "Ga 4s": {"electrons_per_atom": 1.3, "centre_eV": -5.51, "lower_mark_eV": -9.4, "upper_mark_eV": -1.3}, "Ga 4p": {"electrons_per_atom": 2.0, "centre_eV": -3.58, "lower_mark_eV": -8.1, "upper_mark_eV": -0.6}}, "states_at_the_fermi_level_per_eV_per_atom": 0.37, "mean_states_per_eV_per_atom_in_ranges_from_the_fermi_level": {"−1.5 to 0 eV": 0.38, "−0.3 to 0 eV": 0.39, "0 to 0.3 eV": 0.37, "0 to 1.5 eV": 0.41}, "shares_at_the_fermi_level_percent": {"Ga 4p": 43, "In 5p": 26, "Ga 4s": 13, "In 5s": 10, "the rest": 7}, "states_at_the_fermi_level_per_eV_per_atom_of_its_element": {"In 5s": 0.11, "In 5p": 0.29, "Ga 4s": 0.098, "Ga 4p": 0.32}}, "ground_state": {"method": "r²SCAN", "program": "our DFT code", "energy_above_hull_meV_per_atom": 110, "magnetic_order": "none"}, "notes_on_the_results": {"notes": ["Within 1.5 eV of the Fermi level the density of states, per eV and atom and averaged over about 0.1 eV, is highest (0.45) at +1.40 eV. Within 1.5 eV of the Fermi level it is lowest (0.36) at +0.30 eV.", "The remaining notes are on the crystal's structure and ground state.", "The crystal's relaxation moved far from the starting structure."]}, "run_times": {"this_property": ["Our DFT code, r²SCAN single point with density of states (12 atoms, 196 k-points, 1,372-point k-mesh for the density of states): 47 s on 16 vCPUs (AMD EPYC)."]}}